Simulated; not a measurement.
{"formula": "C9H5CrNO4", "space_group": "P2_1/c", "property": "point defect", "of": {"defect": "H vacancy", "site": ["H", "4e", 0.4654, 0.1627, 0.9863]}, "method": {"name": "HSE06 supercell at one k-point, with the atoms held where r²SCAN+rVV10 left them after a search in PBEsol, and corrected for its size", "program": "VASP 6.6.1, with our DFT code for the band gap and the permittivities, and pydefect 0.10.1 for the correction"}, "notes": ["Charges from +3 to −1 were calculated, in a supercell of 160 atoms whose images lie 11.8 Å apart. There, at one mean-value k-point, away from Γ, VASP relaxed ten defect structures with PBEsol, and then, with r²SCAN+rVV10, the best at each charge that the defect held. A relaxation stops, often at its first step in the second functional, once it is predicted to gain under 4 meV more in the first or 8 meV in the second, and that gain is counted. One that runs out of steps may have up to 50 meV left. The size correction (after Kumagai and Oba) uses a static permittivity of 3.4 to 5.1 by axis. Of three sites it is on the one that is lowest at a charge of +1, by 1.50 and 1.81 eV in PBEsol. Its other charges were started only there, and on another site its levels may differ. Of the five sites that H has, only three were calculated.", "In such a compound of Cr, HSE06's gap may be too wide as well as too narrow, and the levels' depths err with it."], "caution": "The crystal's structure or ground state is in some doubt; see the notes after the results.", "structure": {"cell": {"a": 8.034, "b": 8.649, "c": 12.199, "beta": 91.98}, "sites": [["N", "4e", 0.229, 0.0442, 0.4038], ["H", "4e", 0.0557, 0.6007, 0.828], ["H", "4e", 0.1303, 0.6673, 0.5582], ["H", "4e", 0.1807, 0.5813, 0.1518], ["H", "4e", 0.1619, 0.1018, 1.0066], ["H", "4e", 0.4654, 0.1627, 0.9863], ["Cr", "4e", 0.4415, 0.5935, 0.8856], ["C", "4e", 0.0283, 0.7469, 0.5693], ["C", "4e", 0.0574, 0.6123, 0.1215], ["C", "4e", 0.074, 0.0108, 0.367], ["C", "4e", 0.1318, 0.2107, 0.9672], ["C", "4e", 0.2584, 0.1826, 0.4509], ["C", "4e", 0.3331, 0.7257, 0.3613], ["C", "4e", 0.3653, 0.1656, 0.6706], ["C", "4e", 0.3974, 0.5524, 0.7389], ["C", "4e", 0.4325, 0.2154, 0.48], ["O", "4e", 0.2458, 0.211, 0.7103], ["O", "4e", 0.2647, 0.6081, 0.3498], ["O", "4e", 0.3665, 0.5343, 0.6466], ["O", "4e", 0.4533, 0.6182, 0.0543]], "relaxed_in": "r²SCAN+rVV10", "starting_structure": "a measured one from the Crystallography Open Database"}, "values": {"host_band_gap_eV": 2.69, "stable_charges": [1, 0], "transition_levels": [{"charges": "+1/0", "above_valence_band_eV": 0.84, "below_conduction_band_eV": 1.85}]}, "ground_state": {"method": "r²SCAN+rVV10", "program": "our DFT code", "energy_above_hull_meV_per_atom": 393, "magnetic_order": "none"}, "notes_on_the_results": {"notes": ["VASP then ran HSE06 on three of the defect's structures and on the perfect cell, with the atoms held. Those are the states that were stable in r²SCAN or might become so, and the hybrid hasn't tested any other charge. The valence-band top is the perfect cell's highest level, moved by r²SCAN's step from its k-point to the true top, and the gap of 2.7 eV is HSE06's by our DFT code.", "As the Fermi level rises through the gap, the defect's charge goes from +1 to 0. (+1/0) lies 0.84 eV above the valence-band top and 1.85 eV below the conduction-band bottom. No negative state was found to be stable in the gap (though the crossing (0/−1) lies only 0.23 eV inside the conduction band).", "Counting from the valence-band top, the study from r²SCAN+rVV10's energies, in the same gap, has (+1/0) at 0.68 eV; (0/−1) at 2.63 eV.", "At a charge of +1, its nearest C (at first 1.09 Å away) moves about 0.3 Å outwards. At a charge of 0, with one unpaired electron and 67% of the atoms' spin on one C and one Cr, its nearest C (at first 1.09 Å away) moves about 0.1 Å outwards.", "The remaining notes are on the crystal's structure and ground state.", "Its volume ends 8% smaller than in the measured structure from which it began. The calculation leaves out thermal and zero-point expansion.", "In our tests on crystals of molecules, so narrow a gap in r²SCAN+rVV10 was typically 25 to 40% narrower than HSE06's."], "on_the_method": {"known_error": "This sort of defect wasn't checked systematically, but donors' levels deeper than 0.1 eV were 0.3 eV from measured ones on average, and anion vacancies' 0.5 eV."}}, "run_times": {"this_property": ["Our DFT code, r²SCAN single point, 2 runs (80 atoms): 8 s (12 k-points) and 38 s (60 k-points) on 16 vCPUs.", "Our DFT code, r²SCAN single point with band energies, 3 runs (80 atoms): from 21 s (12 k-points, bands at 29 k-points) to 40 s (12 k-points, bands at 81 k-points) on 16 vCPUs, summing to 89 s.", "Our DFT code, HSE06 single point with band energies (80 atoms, 12 k-points, bands at 1 k-point): 5.1 min on 32 vCPUs (Intel Xeon).", "Our DFT code, r²SCAN DFPT Γ-point phonons, permittivity and Born charges with their ground state (80 atoms, 24 k-points, further k-points of its own for the field's response): 14 min on 16 vCPUs (Intel Xeon).", "pydefect, finite-size charge corrections, 11 runs: 2 to 3 s each on 4 vCPUs, summing to 24 s.", "Its runs, timed or not, include those on the perfect crystal, and the semilocal search for the defect's structures."]}}